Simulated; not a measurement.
{"formula": "IrPt4", "space_group": "I4/m", "property": "relaxed structure and formation energy", "method": {"name": "r²SCAN", "program": "dft", "known_error": "On alloys and other crystals with few anions or none in our tests, it missed measured formation enthalpies by 0.05 eV per atom and volumes by 1.5% on average. Its competing phases and elements may have used any of our builds. Put on one zero, their energies agreed within 0.13 meV per atom in nine of ten, but about one magnetic run in fifty ended in another state."}, "notes": ["A learned potential took the relaxation's first steps, and DFT finished it. No distortion of lower symmetry was looked for, except any that an order of spins or orbitals brings, so the crystal may be unstable against one.", "The values with spin–orbit coupling rest on a further run, with no atom moved. All the others leave it out.", "The hull is built from a list of measured and predicted phases of these elements, in the same method. Most of those were relaxed by a learned potential and then loosely by DFT, which in a few left the potential's cell as it was.", "In our tests the cohesive energies of 22 transition metals missed by 0.4 eV per atom on average, and a compound carries its elements' errors in proportion.", "The states at the Fermi level are averaged over about 0.1 eV.", "The formation energy is relative to fcc Ir and fcc Pt."], "caution": "Some of these results are doubtful; see the notes after them.", "values": {"formation_energy_eV_per_atom": 0.05, "energy_above_hull_meV_per_atom": 50, "cohesive_energy_eV_per_atom": 5.92, "band_gap_eV": 0.0, "states_at_fermi_level_per_eV_per_atom": 1.47, "unenhanced_sommerfeld_coefficient_mJ_per_K2_per_mol_of_atoms": 3.45, "density_g_per_cm3": 21.45, "volume_Å3_per_atom": 15.06, "magnetic_order": "none", "formation_energy_with_spin_orbit_eV_per_atom": 0.051, "band_gap_with_spin_orbit_eV": 0.0, "states_at_fermi_level_with_spin_orbit_per_eV_per_atom": 1.48, "dimensions_of_bonding": 3, "is_polar": false, "nearest_neighbours_Å": {"Pt–Pt": 2.75, "Ir–Pt": 2.76}, "neighbours": {"Ir": "12 Pt (8 at 2.76 and 4 at 2.77 Å) [cuboctahedron]", "Pt": "9 Pt at 2.75 to 2.80 Å and 3 Ir (2 at 2.76 and 1 at 2.77 Å) [cuboctahedron]"}, "shortest_distances_of_other_pairs_Å": {"Ir–Ir": 3.92}, "lowest_mixture_of_other_formulas": [{"formula": "Pt", "share_of_atoms": 0.8}, {"formula": "Ir", "share_of_atoms": 0.2}], "energy_above_that_mixture_meV_per_atom": 50}, "structure": {"cell": {"a": 6.196, "c": 3.922}, "sites": [["Ir", "2a", 0, 0, 0], ["Pt", "8h", 0.2025, 0.3992, 0]], "relaxed_in": "r²SCAN", "before_relaxation": {"source": "a calculated one from the Alexandria database", "space_group": "I4/m", "cell": {"a": 6.263, "c": 3.935}, "sites": [["Ir", "2a", 0, 0, 0], ["Pt", "8h", 0.2024, 0.3991, 0]]}}, "notes_on_the_results": {"notes": ["Another structure of this formula, one from Alexandria in space group R-3m, lies 19 meV per atom below the crystal. That structure has a formation energy of 0.031 eV per atom and 15.1 Å³ per atom, and is listed with 5 atoms in its primitive cell. On its own mesh of k-points, that structure's gap is zero in r²SCAN.", "No lower state came from starting with parallel or opposed spins."]}, "run_times": {"relaxation_and_ground_state": ["The learned potential PET-MAD, first guess at the structure, which DFT may not use (5 atoms): 11 s on 4 vCPUs (AMD EPYC).", "r²SCAN single point, 13 runs: from 6 s (5 atoms, 108 k-points, spin-polarised) to 38 s (10 atoms, 192 k-points, spin-polarised, light settings) on 4 vCPUs (Intel Xeon), summing to 3.4 min.", "r²SCAN single point (10 atoms, 192 k-points, spin-polarised, light settings): 16 s on 16 vCPUs (Intel Xeon).", "r²SCAN relaxation (5 atoms, 500 k-points, 4 steps): 11 s on 4 vCPUs (Intel Xeon).", "r²SCAN single point with band energies (5 atoms, 640 k-points, bands at 411 k-points): 31 s on 4 vCPUs (Intel Xeon).", "r²SCAN single point with density of states (5 atoms, 360 k-points, 2,880-point k-mesh for the density of states): 19 s on 4 vCPUs (Intel Xeon).", "r²SCAN+SOC single point with density of states (5 atoms, 360 k-points, 2,880-point k-mesh for the density of states): 22 s on 16 vCPUs (Intel Xeon).", "Together these used 28 vCPU-minutes."]}}